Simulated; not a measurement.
{"formula": "HfO2", "space_group": "Pnma", "property": "point defect", "of": {"defect": "S on O's site", "site": ["O", "4c", 0.4775, 0.25, 0.8404]}, "method": {"name": "DD-RSH-CAM supercell at one k-point, with the atoms held where r²SCAN left them after a search in PBEsol, and corrected for its size", "program": "VASP 6.6.1, with our DFT code for the band gap and the permittivities, and pydefect 0.10.1 for the correction"}, "notes": ["No charge more positive than +4 was calculated, though it may reach one, so a level may be missing. An electron that might trap itself beside it wasn't sought. Only the nearest neighbours are listed, so longer bonds may be left out.", "The remaining notes are on the crystal's structure and ground state.", "The gap in r²SCAN is typically 20 to 30% too narrow, by our tests."], "caution": "Some of these results are doubtful; see the notes after them.", "structure": {"cell": {"a": 5.541, "b": 3.317, "c": 6.468}, "sites": [["Hf", "4c", 0.2479, 0.25, 0.109], ["O", "4c", 0.3602, 0.25, 0.4244], ["O", "4c", 0.4775, 0.25, 0.8404]], "relaxed_in": "r²SCAN", "starting_structure": "a calculated one from the Materials Project"}, "values": {"host_band_gap_eV": 5.66, "stable_charges": [4, 2, 0], "further_charges_may_be_stable": true, "transition_levels": [{"charges": "+4/+2", "above_valence_band_eV": 1.86, "below_conduction_band_eV": 3.8}, {"charges": "+2/0", "above_valence_band_eV": 2.11, "below_conduction_band_eV": 3.56}]}, "ground_state": {"method": "r²SCAN", "program": "our DFT code", "energy_above_hull_meV_per_atom": 116, "magnetic_order": "none"}, "notes_on_the_results": {"notes": ["Charges from +4 to −2 were calculated, in a supercell of 96 atoms whose images lie 10.8 Å apart. There, at one mean-value k-point, away from Γ, VASP relaxed 23 defect structures with PBEsol, and then, with r²SCAN, the best at each charge that the defect held. A relaxation stops, often at its first step in the second functional, once it is predicted to gain under 4 meV more in the first or 8 meV in the second, and that gain is counted. One that runs out of steps may have up to 50 meV left. The size correction (after Kumagai and Oba) uses a static permittivity of 25 to 27 by axis. Of two sites it is on the one that is lowest at a charge of 0, by 1.64 eV in PBEsol. Its other charges were started only there, and on another site its levels may differ.", "VASP then ran DD-RSH-CAM on six of the defect's structures and on the perfect cell, with the atoms held. Those are the states that were stable in r²SCAN or might become so, and the hybrid hasn't tested any other charge. The valence-band top is the perfect cell's highest level, moved by r²SCAN's step from its k-point to the true top, and the gap of 5.7 eV is DD-RSH-CAM's by our DFT code. These values leave out spin–orbit coupling, which narrows the ground state's gap by 0.05 eV. DD-RSH-CAM's share of exact exchange falls from 100% at short range to 19% at long range, which is the inverse of the crystal's electronic permittivity, and is half way between at 0.3 Å. Where a band edge is made of d levels whose shell isn't full, DD-RSH-CAM's gap can be far too wide: by 1 to 3 eV in the monoxides from MnO to NiO (Liu et al., 2020, J. Phys.: Condens. Matter 32, 015502). In our tests it is 0.7 eV too wide in TiO₂, whose shell is empty, and in LiCoO₂, whose cobalt has no moment, it is 6.5 eV where HSE06 gives 4.2.", "As the Fermi level rises through the gap, the defect's charge goes from +4 to +2, then 0. (+4/+2) lies 1.86 eV above the valence-band top and 3.80 eV below the conduction-band bottom. It takes more than one electron at once (negative U), and there the charge +3 lies 0.84 eV higher. (+2/0) lies 2.11 eV above the valence-band top and 3.56 eV below the conduction-band bottom. It takes more than one electron at once (negative U), and there the charge +1 lies 0.66 eV higher. No negative state was found to be stable in the gap.", "Counting from the valence-band top, the study from r²SCAN's energies, in HSE06's gap of 5.0 eV, has (+4/+2) at 1.17 eV; (+2/0) at 1.46 eV. That puts (+4/+2) 3.81 eV and (+2/0) 3.52 eV below HSE06's conduction-band bottom.", "At a charge of 0, it has 5 Hf at 2.41 to 2.57 Å and 8 O at 2.56 to 2.78 Å, where O had 5 Hf at 2.15 to 2.56 Å and 8 O at 2.55 to 2.77 Å. At a charge of +2, it has 4 O at 1.74 to 2.64 Å and 2 Hf at 2.49 to 2.60 Å, where O had 5 Hf at 2.15 to 2.56 Å and 5 O at 2.55 to 2.61 Å (of which 3 Hf are now 2.52 to 2.69 Å away and 1 O is now 2.83 Å away), and one O atom has moved 0.8 Å towards the defect's site. At a charge of +4, it has 4 O at 1.61 to 2.49 Å and 2 Hf at 2.56 Å, where O had 5 Hf at 2.15 to 2.56 Å and 5 O at 2.55 to 2.61 Å (of which 3 Hf are now 2.68 to 2.84 Å away and 1 O is now 2.99 Å away), and lies 0.4 Å off the site, and 2 O atoms have moved 0.7 Å towards the defect's site.", "At a charge of +4, DD-RSH-CAM leaves a force of 1.2 eV/Å, net of any in the perfect cell, on an atom, so that state might gain up to some tenths of an eV by relaxing.", "The remaining notes are on the crystal's structure and ground state.", "The crystal lies 116 meV per atom above another structure of this formula, a measured one (COD 1528988) in space group P2_1/c."], "on_the_method": {"known_error": "This sort of defect wasn't checked systematically, but donors' levels deeper than 0.1 eV were 0.4 eV from measured ones on average, and anion vacancies' 0.2 eV."}}, "run_times": {"this_property": ["Our DFT code, r²SCAN DFPT permittivity and Born charges with their ground state (12 atoms, 72 k-points, further k-points of its own for the field's response): 10 s on 16 vCPUs (AMD EPYC).", "Our DFT code, RPA@r²SCAN dielectric matrix at one q-point with its ground state (12 atoms, 4 k-points, 1,067 empty bands, 150 eV screening cutoff): 16 s on 16 vCPUs (Intel Xeon).", "Our DFT code, DD-RSH-CAM single point (12 atoms, 54 k-points): 26 s on 16 vCPUs (AMD EPYC).", "Our DFT code, r²SCAN single point (12 atoms, 72 k-points): 4 s on 4 vCPUs (Intel Xeon 6975P-C).", "Our DFT code, HSE06 single point (12 atoms, 54 k-points): 21 s on 16 vCPUs (AMD EPYC).", "Our DFT code, r²SCAN single point with band energies (12 atoms, 250 k-points, bands at 4 k-points): 8 s on 4 vCPUs (AMD EPYC 9R45).", "Our DFT code, r²SCAN DFPT Γ-point phonons, permittivity and Born charges with their ground state (12 atoms, 72 k-points, further k-points of its own for the field's response): 21 s on 16 vCPUs (AMD EPYC).", "pydefect, finite-size charge corrections, 35 runs: 2 to 4 s each on 4 vCPUs, summing to 78 s.", "Its runs, timed or not, include those on the perfect crystal, and the semilocal search for the defect's structures."]}}